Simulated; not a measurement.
{"material": "amorphous Si₅₃B₄₇ oxynitride with 46% N", "family": "silicate glasses and oxynitrides", "design": {"base": "Si", "second": "B", "second_percent": 47, "third": null, "third_percent": 0, "fourth": null, "fourth_percent": 0, "nitrogen": 46}, "nominal_atomic_percent": {"B": 19.3, "N": 27.11, "O": 31.82, "Si": 21.77}, "method": "The learned potential PET-MAD-S 1.6 cooled 6 melts of about 101 atoms (starting temperature 3700 to 4500 K) at 100 to 120 K/ps, with its pressure corrected to DFT's, to 45% of their starting temperature, and then to 300 K in a few ps. r²SCAN+rVV10 then relaxed each glass's atoms and volume at 0 K. Springs kept the hot anions from pairing. So fast a quench leaves more disorder than a real glass has, and the composition may really crystallise or unmix. VASP then calculated the cells in r²SCAN+rVV10 at one k-point, without spin. A cell counts as relaxed if no force is over 0.15 eV/Å. A learned potential proposes how the ions follow a strain or a field, and directions in which it slides are pinned. That can leave one cell's modulus a fifth too high. The moduli are Voigt's averages, an upper bound. Neighbours are counted within 1.32 times the cation's usual distance to its three nearest anions, and their means are over the cations. The mean bond length averages each kind of bond's median. The formation energy is from the elements' crystals and molecules, whose runs had their own cutoff and k-meshes, with no correction. The electrons' responses are plain r²SCAN's. The spectrum is of independent electrons on a finer mesh, with the empty bands raised by HSE06's shift. Tauc's line is fitted where α is 30,000 to 200,000 per cm, and no gap is given where it ends well below the cells' lowest transitions. The index is at 633 nm, from ε∞ in a finite field, with that spectrum's dispersion.", "check_against_measurements": {"summary": "Against measurements on dense films and bulk glasses of oxides and oxynitrides, this method's mean error, and its root-mean-square error in a change, were: density 1% low and 5% (45 cases); Young's modulus 18% low and 21% (29 cases); index 1% high and 3% (34 cases); dielectric constant κ 3% low and 37% (76 cases); Tauc gap 13% low and 23% (31 cases, and 1 with no value). Over amorphous materials of all sorts, they were 1% high and 2% for 50 bond lengths, and 1% high and 13% for 53 coordination numbers. No formation energy or thermal conductivity was compared.", "properties": {"density": {"bar": "met", "least_change_taken_as_resolved": "12%"}, "Young's modulus": {"bar": "missed, with an error in a change of 21% (23% among films), against a bar of 11% and 64% for predicting no change", "least_change_taken_as_resolved": "26%"}, "refractive index": {"bar": "missed, with an error in a change of 4.1% among films, against a bar of 3.5% and 19% for predicting no change", "least_change_taken_as_resolved": "7%"}, "dielectric constant κ": {"bar": "missed, with an error in a change of 37% (45% among films), against a bar of 15% and 90% for predicting no change", "least_change_taken_as_resolved": "57%"}, "Tauc gap": {"bar": "missed, with an error in a change of 23%, against a bar of 9% and 39% for predicting no change", "least_change_taken_as_resolved": "26%"}, "mean bond length": {"bar": "missed, with an error in a change of 2.7% among films, against a bar of 2% and 22% for predicting no change", "least_change_taken_as_resolved": "4%"}, "mean coordination number": {"bar": "missed, with an error in a change of 13% (15% among films), against a bar of 10% and 69% for predicting no change", "least_change_taken_as_resolved": "17%"}}}, "caution": "Some of these results are doubtful; see the notes after them.", "density_g_per_cm3": {"mean": 2.321, "standard_error": 0.04, "cells": 6}, "youngs_modulus_gpa": {"mean": 100.012, "standard_error": 5.371, "cells": 6}, "refractive_index": {"mean": 1.691, "standard_error": 0.015, "cells": 4}, "static_dielectric_constant": {"mean": 5.109, "standard_error": 0.125, "cells": 4}, "tauc_gap_ev": {"mean": 4.962, "standard_error": 0.174, "cells": 4}, "mean_coordination": {"mean": 3.508, "standard_error": 0.015, "cells": 6}, "mean_bond_length_angstrom": {"mean": 1.58, "standard_error": 0.002, "cells": 6}, "formation_energy_ev_per_atom": {"mean": -1.841, "standard_error": 0.009, "cells": 6}, "reuss_lower_bound_on_youngs_modulus_gpa": 88.905, "neighbours": {"B": {"N": {"number": 1.828, "median_distance_angstrom": 1.452}, "O": {"number": 1.121, "median_distance_angstrom": 1.372}}, "N": {"B": {"number": 1.293, "median_distance_angstrom": 1.452}, "Si": {"number": 1.64, "median_distance_angstrom": 1.736}}, "O": {"B": {"number": 0.677, "median_distance_angstrom": 1.372}, "Si": {"number": 1.349, "median_distance_angstrom": 1.627}}, "Si": {"N": {"number": 2.038, "median_distance_angstrom": 1.736}, "O": {"number": 1.962, "median_distance_angstrom": 1.627}}}, "spectrum": {"note": "Near and below the gap it includes the defect states that so fast a quench leaves.", "photon_energy_ev": [4.0, 4.5, 5.0, 5.5, 6.0, 6.5, 7.0, 7.5, 8.0], "epsilon_2": [0.002, 0.012, 0.037, 0.145, 0.274, 0.539, 0.947, 1.245, 1.568]}, "notes_on_the_results": {"known_limit": "Over the 6 cells of amorphous Si₅₃B₄₇ oxynitride with 46% N, 9 of the 116 B atoms have only two neighbours. The learned potential's fast quench often leaves such atoms, so boron's coordination here, and the properties that depend on it, needn't be a real glass's.", "remarks": ["HSE06's highest filled and lowest empty levels at Γ, which may be a defect's, lie 4.43, 4.70, 4.17, 3.75 eV apart in the cells. It puts the six levels on each side of the gap 0.93 eV further apart, on average, than r²SCAN does.", "Tauc's line is fitted to the cells' mean r²SCAN spectrum of independent electrons, raised by that much, where α is 30,000 to 200,000 cm⁻¹. α first reaches 10,000 cm⁻¹ at 5.35 eV and 100,000 cm⁻¹ at 6.60 eV.", "The cells' own indices are 1.715, 1.686, 1.649, 1.715, and those cells' mean density is 2.331 g/cm³."]}, "run_times": ["melt and quench on the learned potential PET-MAD-S 1.6 (with VASP's single points, to correct its pressure), 6 runs (100 to 102 atoms): 6,771 to 7,018 s each on 4 vCPUs (AMD EPYC).", "r²SCAN+rVV10 relaxation in VASP, 6 runs (100 to 102 atoms): 207 to 466 s each on 16 vCPUs (AMD EPYC, Intel Xeon).", "r²SCAN response to a field in VASP, 4 runs (100 to 102 atoms): 981 to 1,314 s each on 16 vCPUs (AMD EPYC, Intel Xeon).", "r²SCAN+rVV10 force constants in VASP, 4 runs (100 to 102 atoms): 503 to 792 s each on 16 vCPUs (AMD EPYC).", "r²SCAN+rVV10 elastic constants in VASP, 6 runs (100 to 102 atoms): 505 to 975 s each on 16 vCPUs (AMD EPYC, Intel Xeon).", "HSE06 levels in VASP, 4 runs (100 to 102 atoms): 76 to 146 s each on 16 vCPUs (AMD EPYC, Intel Xeon).", "r²SCAN optical spectrum in VASP, 4 runs (100 to 102 atoms): 328 to 663 s each on 16 vCPUs (AMD EPYC, Intel Xeon)."]}